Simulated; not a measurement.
{"formula": "Hf2Ni2Ga", "space_group": "P4/mbm", "property": "orbital make-up of the electronic states", "method": {"name": "r²SCAN, with Löwdin's projections of the states", "program": "our DFT code", "known_error": "In our tests on 61 crystals, our DFT code and VASP agreed within 0.05 eV on a centre and 1 point on a share nine times in ten, but another choice of orbitals often changes a share by 10 to 60% of itself, and typically moves a centre by 0.1 eV, or by 0.3 for an early metal's d and 0.7 for a metal's p."}, "notes": ["Our DFT code projects the states on free atoms' orbitals, made orthogonal by Löwdin's method, and our own script averages over energy, so counts and shares are approximate.", "A shell's centre is the mean energy of the middle 80% of its filled states, over all its element's atoms, and its marks are the means around their 10% and 90% points. Its count includes its share of the bonds, so a formally empty shell has one too.", "Energies are from the Fermi level, and states are counted down to −12 eV, or −17 for Hf 5d, Ga 4s and Ga 4p. A shell may have gaps between its marks, so its centre is a mean and needn't be a level. Weight in a distant band can pull a mark far out, and the centre too.", "Densities of states are of both spins, and are converged to about 5%, except beside narrow peaks and in dips. Those at the Fermi level are averaged over about 0.1 eV, so beside a steep edge they take in its tail.", "The rest of the states lies in shells that aren't named, such as most elements' outer s, or in no orbital, as between the atoms. Most metals' empty p shells aren't projected on, so their neighbours' counts and shares take in part of that weight.", "These states are calculated without spin–orbit coupling, which would split Hf 5d."], "values": {"filled_shells": {"Hf 5d": {"electrons_per_atom": 3.1, "centre_eV": -2.62, "lower_mark_eV": -5.3, "upper_mark_eV": -0.4}, "Ni 3d": {"electrons_per_atom": 8.8, "centre_eV": -2.38, "lower_mark_eV": -3.6, "upper_mark_eV": -1.2}, "Ga 4s": {"electrons_per_atom": 1.1, "centre_eV": -6.95, "lower_mark_eV": -8.7, "upper_mark_eV": -3.1}, "Ga 4p": {"electrons_per_atom": 2.5, "centre_eV": -2.98, "lower_mark_eV": -6.1, "upper_mark_eV": -0.6}}, "states_at_the_fermi_level_per_eV_per_atom": 0.56, "mean_states_per_eV_per_atom_in_ranges_from_the_fermi_level": {"−1.5 to 0 eV": 0.81, "−0.3 to 0 eV": 0.69, "0 to 0.3 eV": 0.46, "0 to 1.5 eV": 0.54}, "shares_at_the_fermi_level_percent": {"Hf 5d": 49, "Ni 3d": 24, "Ga 4p": 11, "Ga 4s": 1, "the rest": 15}, "states_at_the_fermi_level_per_eV_per_atom_of_its_element": {"Hf 5d": 0.68, "Ni 3d": 0.34, "Ga 4s": 0.017, "Ga 4p": 0.3}}, "structure": {"cell": {"a": 6.908, "c": 3.282}, "sites": [["Hf", "4g", 0.1712, 0.6712, 0], ["Ni", "4h", 0.3734, 0.8734, 0.5], ["Ga", "2b", 0, 0, 0.5]], "relaxed_in": "r²SCAN", "starting_structure": "a calculated one from the Open Quantum Materials Database"}, "ground_state": {"method": "r²SCAN", "program": "our DFT code", "energy_above_hull_meV_per_atom": 33, "magnetic_order": "none"}, "notes_on_the_results": {"notes": ["Within 1.5 eV of the Fermi level the density of states, per eV and atom and averaged over about 0.1 eV, is highest (1.29) at −1.40 eV. Within 1.5 eV of the Fermi level it is lowest (0.35) at +0.95 eV."]}, "run_times": {"this_property": ["Our DFT code, r²SCAN single point with density of states (10 atoms, 275 k-points, 2,000-point k-mesh for the density of states): 20 s on 16 vCPUs (AMD EPYC)."]}}